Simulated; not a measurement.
{"formula": "Ba2Mg12Ge7", "space_group": "P-3", "property": "electronic permittivity and Born charges", "method": {"name": "HSE06 perturbation theory, with the ions held, on the structure from r²SCAN", "program": "dft", "known_error": "In our tests of HSE06 on 19 crystals without moments, the electronic permittivity was typically 2% from the measured one, and at worst 35% too low."}, "caution": "Some of these results are doubtful; see the notes after them.", "structure": {"cell": {"a": 11.098, "c": 4.438}, "sites": [["Ba", "2d", "1/3", "2/3", 0.2423], ["Mg", "6g", 0.0503, 0.4285, 0.7479], ["Mg", "6g", 0.1099, 0.2535, 0.2403], ["Ge", "1a", 0, 0, 0], ["Ge", "6g", 0.1133, 0.7038, 0.7445]], "relaxed_in": "r²SCAN", "starting_structure": "a calculated one from the Alexandria database"}, "values": {"electronic_permittivity": null, "refractive_index": null, "principal_refractive_indices": null, "birefringence": null, "reflectance_below_the_gap": null, "electronic_polarisability_Å3_per_formula_unit": null, "electronic_permittivity_tensor": null, "born_charges_e": null}, "ground_state": {"method": "r²SCAN", "program": "dft", "energy_above_hull_meV_per_atom": 15, "magnetic_order": "none"}, "notes_on_the_results": {"notes": ["The numbers that follow are only as calculated, and are too unsure to count as results. The response to a field didn't converge with the k-points of our usual mesh, and no finer one was run.", "Electronic permittivity ε∞, with the ions held: 16.89 in the plane of a and b and 18.46 along c, with a mean of 17.42. Well below the gap and above the vibrations, the mean gives a refractive index of 4.173, and the birefringence is 0.186, with the higher index for a field along c.", "Born charges in e, as means over directions: Ba +3.08, Mg1 +1.62 (principal values +1.28, +1.44 and +2.14), Mg2 +1.95 (principal values +1.46, +2.02 and +2.38), Ge1 −4.01 (principal values −4.30, −4.30 and −3.44), Ge2 −3.93 (principal values −4.21, −4.04 and −3.54).", "Where the gap without exact exchange is narrow or closed, as it is here, HSE06's electronic permittivity can be far off.", "The structure's stability wasn't tested in HSE06. In r²SCAN a vibration at Γ is imaginary, at 42i cm⁻¹.", "The remaining notes are on the crystal's structure and ground state.", "In r²SCAN, a gap as narrow as this crystal's is often half the real one, or less."]}, "run_times": {"this_property": ["HSE06 single point (21 atoms, 20 k-points): 20 s on 16 vCPUs (AMD EPYC).", "HSE06 DFPT permittivity and Born charges with their ground state (21 atoms, 20 k-points): 18 min on 32 vCPUs (Intel Xeon).", "Together these used 9.8 vCPU-hours."]}}